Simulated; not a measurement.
{"formula": "K3Ba2NpO6", "space_group": "C2/m", "property": "magnetic ground state among collinear orders", "method": {"name": "r²SCAN", "program": "dft", "known_error": "On compounds of Ce, Yb and the actinides in our tests, it told rightly whether a magnet has a net moment or is an antiferromagnet in 29 of 41, and gave moments to 30 of 43 that have no magnetic order."}, "notes": ["The moments are spins alone, and a site's is that within a sphere whose radius is about 0.4 of its atom's shortest bond.", "A label such as O1 counts that element's sites, in the structure's order.", "The values with spin–orbit coupling rest on a further run, with no atom moved and the spins started along c. All the others leave it out. A small change in an actinide's spin doesn't show that the coupling matters little.", "A partly filled 5f shell has several states in r²SCAN, and a calculation can end in one that is up to 0.1 eV per atom above the lowest, with another gap and another ranking of the magnetic orders.", "The moments on neptunium are the spins alone, without the orbital moment, which opposes the spin and is usually as large or larger. The real moments on neptunium, and their order, may be quite different, or they may vanish.", "r²SCAN puts the filled 5f levels of neptunium too high and the empty ones too low, so the real gap may be much wider than r²SCAN's, as it was by 1.5 to 2 eV in our tests of three dioxides.", "With spin–orbit coupling a gap in r²SCAN is usually too narrow, so it needn't be nearer the real one than the gap without."], "caution": "Some of these results are doubtful; see the notes after them.", "structure": {"cell": {"a": 6.575, "b": 11.383, "c": 6.537, "beta": 109.59}, "sites": [["K", "2a", 0, 0, 0], ["K", "4g", 0, 0.3421, 0], ["Ba", "4h", 0, 0.1673, 0.5], ["Np", "2d", 0, 0.5, 0.5], ["O", "4i", 0.2869, 0, 0.692], ["O", "8j", 0.2048, 0.3629, 0.6981]], "relaxed_in": "r²SCAN", "starting_structure": "a calculated one from the Alexandria database"}, "values": {"magnetic_order": "ferromagnetic", "kind_of_order_is_decided_in_this_method": false, "net_moment_μB_per_formula_unit": 2.0, "magnetisation_T": 0.1, "site_moments_μB": {"Np": 1.85, "O1": -0.04, "O2": -0.04}, "with_spin_orbit": {"sizes_of_spin_moments_μB": {"Np": 1.71}, "net_spin_moment_μB_per_formula_unit": 1.87}, "without_it_on_the_same_k_points": {"sizes_of_spin_moments_μB": {"Np": 1.85}, "net_spin_moment_μB_per_formula_unit": 2.0}, "list_of_orders": [{"order": "parallel spins", "energy_meV_per_magnetic_atom": 0}, {"order": "spins opposed in all of the Np–Np pairs at 6.54 Å and none at 6.57 Å", "energy_meV_per_magnetic_atom": 0.2}, {"order": "spins opposed in all of the Np–Np pairs at 6.54 Å and 2/3 at 6.57 Å", "energy_meV_per_magnetic_atom": 0.3}, {"order": "spins opposed in none of the Np–Np pairs at 6.54 Å and 2/3 at 6.57 Å", "energy_meV_per_magnetic_atom": 0.3}]}, "ground_state": {"method": "r²SCAN", "program": "dft", "energy_above_hull_meV_per_atom": 0}, "notes_on_the_results": {"notes": ["By their coarse meshes of k-points, the list's energies can be several meV off.", "The lowest orders that were compared lie within 1 meV per magnetic atom of each other, so in this method the crystal would order only below about 10 K, if at all, unless other pairs of spins couple more strongly.", "The magnetic order is undecided, since the lowest states are too close to rank with confidence. One of them has opposed spins and no net moment, and the values are for another.", "This is the lowest state found from seven collinear starts. The list's distances and energies, per Np, are from rougher runs with fewer k-points, on the structure relaxed from parallel spins. With the full k-points, and relaxed only where that promised a gain, the best other state lies 0.2 meV per Np higher. In the rougher runs, an opposed order at +0.3 meV per Np has a gap in r²SCAN that is 0.09 eV wider than parallel spins'. The list leaves out the state without moments, which lies at +559."]}}